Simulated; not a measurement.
{"formula": "RbCdAuSe2", "space_group": "Cmme", "property": "electric field gradients and quadrupole couplings", "method": {"name": "r²SCAN+rVV10", "program": "dft", "known_error": "These runs use's own PAW data, which differ from the ground state's."}, "notes": ["The gradients are for atoms at rest. Vzz is the tensor's principal value of largest size. A coupling is the size of eQVzz/h, for the isotope's tabulated quadrupole moment Q (Stone, IAEA, INDC(NDS)-0833, 2021).", "Spin–orbit coupling is left out, which can move the gradients at and beside Au. In our tests it moved some heavy elements' by next to nothing, and Bi's in Bi₂Se₃ by over half.", "The remaining notes are on the crystal's structure and ground state.", "The gap in r²SCAN+rVV10 is typically 20 to 30% too narrow, by our tests."], "caution": "Some of these results are doubtful; see the notes after them.", "values": {"sites": {"Rb": {"Vzz_1e21_V_per_m2": 1.11, "asymmetry": 0.05, "isotope": "87Rb", "quadrupole_coupling_size_MHz": 3.6, "highest_NQR_line_MHz": 1.8}, "Cd": {"Vzz_1e21_V_per_m2": 5.57, "asymmetry": 0.54}, "Au": {"Vzz_1e21_V_per_m2": -47.6, "asymmetry": 0.45, "Vzz_axis": "towards a neighbouring Se", "isotope": "197Au", "quadrupole_coupling_size_MHz": 629, "highest_NQR_line_MHz": 325}, "Se": {"Vzz_1e21_V_per_m2": -9.46, "asymmetry": 0.98}}}, "structure": {"cell": {"a": 6.567, "b": 14.188, "c": 6.124}, "sites": [["Rb", "4g", 0, 0.25, 0.2732], ["Cd", "4a", 0.25, 0, 0], ["Au", "4d", 0, 0, 0.5], ["Se", "8m", 0, 0.1196, 0.7842]], "relaxed_in": "r²SCAN+rVV10", "starting_structure": "a calculated one, made by putting other elements into a structure from the Materials Project or the Crystallography Open Database and relaxing it with the learned potential PET-OMat"}, "ground_state": {"method": "r²SCAN+rVV10", "program": "dft", "energy_above_hull_meV_per_atom": 0, "magnetic_order": "none"}, "notes_on_the_results": {"notes": ["By Löwdin's projections in the DFT code, Au's d orbitals hold 9.74 electrons, and dxy + dx²−y² − (dxz + dyz)/2 − dz² is +0.20, with z along the axis of Vzz. These counts move charge from anions to cations, so they compare only between sites with like neighbours, and to about 0.03 electron. A positive imbalance makes Vzz more positive, but uneven p orbitals, which aren't counted, often outweigh it.", "The gradient at Au is less sure than the known error says. Those of linear gold(I) were 11 to 38% too small, and those of square-planar gold(III) up to 1.9 mm/s off, most of all where the measured one is near zero.", "Where the asymmetry is near 1, Vzz's sign and axis say little."]}, "run_times": {"this_property": ["r²SCAN+rVV10 single point with electric field gradients (10 atoms, 144 k-points): 14 s on 4 vCPUs (Intel Xeon).", "r²SCAN+rVV10 single point (10 atoms, 144 k-points): 60 s on 4 vCPUs (Intel Xeon).", "Together these used 4.9 vCPU-minutes."]}}